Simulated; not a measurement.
{"formula": "NaBH4", "space_group": "P4_2/nmc", "property": "point defect", "of": {"defect": "Li on Na's site"}, "method": {"name": "r²SCAN supercell at one k-point, searched from several starting structures in PBEsol, corrected for its size, and set against HSE06's band edges", "program": "VASP 6.6.1, with our DFT code for the band edges and the permittivity, and pydefect 0.10.1 for the correction"}, "notes": ["Charges from +4 to −2 were calculated, in a supercell of 96 atoms whose images lie 10.4 Å apart. There, at one mean-value k-point, away from Γ, VASP relaxed 25 defect structures with PBEsol, and then, with r²SCAN, the best at each charge that the defect held. A relaxation stops, often at its first step in the second functional, once it is predicted to gain under 4 meV more in the first or 8 meV in the second, and that gain is counted. One that runs out of steps may have up to 50 meV left. The size correction (after Kumagai and Oba) uses a static permittivity of 4.9 to 7.6 by axis.", "An electron that might trap itself beside it wasn't sought. This Li has no valence electron left to give once the defect's charge is 0, so at +2 the further holes are on the host's atoms. Only the nearest neighbours are listed, so longer bonds may be left out.", "The remaining notes are on the crystal's structure and ground state.", "The gap in r²SCAN is typically 20 to 30% too narrow, by our tests."], "caution": "Some of these results are doubtful; see the notes after them.", "structure": {"origin_choice": 2, "cell": {"a": 4.294, "c": 5.802}, "sites": [["Na", "2a", 0.75, 0.25, 0.75], ["B", "2b", 0.75, 0.25, 0.25], ["H", "8g", 0.25, 0.5175, 0.6295]], "relaxed_in": "r²SCAN", "starting_structure": "a calculated one from the Materials Project"}, "values": {"stable_charges": null, "transition_levels": null, "formation_energy_with_fermi_level_at_valence_band_top_eV": null, "formation_energy_with_fermi_level_in_mid_gap_eV": null}, "ground_state": {"method": "r²SCAN", "program": "our DFT code", "energy_above_hull_meV_per_atom": 0, "magnetic_order": "none"}, "notes_on_the_results": {"notes": ["The band edges are HSE06's, by our DFT code, 7.6 eV apart. Aligned by the mean electrostatic potential, HSE06's valence-band top lies 0.55 eV below r²SCAN's, and its conduction-band bottom 0.25 eV above r²SCAN's, whose gap is 6.82 eV with the supercell's settings. Unless it is said below, a deep level stays put while those edges move, so its depth changes by that edge's shift.", "The defect's levels aren't settled, since at a charge of +4 the whole cell rearranged. Started from the same rearrangement, the perfect supercell gains nothing that matters in PBEsol, so the rearrangement is the defect's own, and reaches too far for this cell.", "The study goes on without counting those runs of the defect, so none of the numbers below is settled. That leaves no calculated state at a charge of +4, though one there may be stable. It may lie far lower, so any formation energy below may be far too high, and any charge beyond those that were calculated is a guess. As the Fermi level rises through the gap, the defect's charge goes from +2 to 0. (+2/0) lies 2.24 eV above the valence-band top and 5.38 eV below the conduction-band bottom. It takes more than one electron at once (negative U), and there the charge +1 lies 0.60 eV higher with its hole self-trapped (and its self-interaction taken out).", "At a charge of 0, it has 8 H at 2.14 to 2.42 Å and 2 B at 2.71 to 2.90 Å, where Na had 12 H at 2.42 to 2.53 Å and 2 B at 2.90 Å (of which 4 H are now 2.75 to 2.93 Å away), and lies 0.4 Å off the site. At a charge of +2, it has 8 H at 1.89 to 2.52 Å and 2 B at 2.43 to 2.67 Å, where Na had 12 H at 2.42 to 2.53 Å and 2 B at 2.90 Å (of which 4 H are now 3.09 to 3.83 Å away), and lies 1.1 Å off the site, and 3 H atoms have moved 1.8 to 2.3 Å off their sites.", "Formation energy, not settled: 0.72 eV with the Fermi level in mid-gap (−3.76 eV at the valence-band top and 0.72 eV at the conduction-band bottom), with chemical potentials, counted from the elements at 0 K, of −0.46 eV for Li and −0.10 eV for Na, in equilibrium with solid LiH from the Materials Project, solid NaH from the Materials Project and solid Na₂B₁₂H₁₂ from the Materials Project. By these energies the crystal can't form from H₂ at 1000 K and 1 bar (−0.71 eV for H), so the growth that needs the least of that gas is taken, whether or not it is the best. Where the energy is below zero, the defect would form until it had moved the Fermi level.", "At a charge of +4 and +2 at least one starting structure didn't settle, or rearranged the whole cell, and is left out.", "These further numbers aren't settled. A state at a charge of +4 isn't counted, since the whole cell rearranged. If it is counted, then by r²SCAN's own states, at +4, +3, +2, +1 and 0, without the trapped one, (+4/+2) lies 0.76 eV above the valence-band top. The distortion that traps the hole costs 2.30 eV, so that its light would peak at 3.68 eV."], "on_the_method": {"known_error": "This sort of defect wasn't checked systematically, but donors' levels deeper than 0.1 eV were 0.4 eV from measured ones on average, and anion vacancies' 0.6 eV; formation energies were 0.5 eV off for Schottky and Frenkel pairs, nearly all in halides, and a like calculation of neutral oxygen vacancies was 0.8 eV off."}}, "run_times": {"this_property": ["Our DFT code, r²SCAN single point, 2 runs (12 atoms): 5 s (96 k-points) and 5 s (360 k-points) on 4 vCPUs (Intel Xeon).", "Our DFT code, HSE06 single point with band energies (12 atoms, 54 k-points, bands at 4 k-points): 10 s on 16 vCPUs (AMD EPYC).", "Our DFT code, r²SCAN single point with band energies (12 atoms, 245 k-points, bands at 4 k-points): 4 s on 4 vCPUs (AMD EPYC).", "Our DFT code, r²SCAN DFPT Γ-point phonons, permittivity and Born charges with their ground state (12 atoms, 96 k-points, further k-points of its own for the field's response): 17 s on 4 vCPUs (Intel Xeon Platinum 8488C).", "pydefect, finite-size charge corrections, 41 runs: 2 to 6 s each on 4 vCPUs, summing to 1.9 min.", "Its runs, timed or not, include those on the perfect crystal, and any on an element, but not those behind its hull of competing phases."]}}